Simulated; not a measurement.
{"material": "amorphous Si₃₆Ge₂₈Te₃₆", "family": "selector and phase-change alloys", "design": {"base": "Te", "second": "Si", "second_percent": 36, "third": "Ge", "third_percent": 28, "fourth": null, "fourth_percent": 0}, "nominal_atomic_percent": {"Ge": 28.0, "Si": 36.0, "Te": 36.0}, "method": "One cell of this glass, which learned potentials quenched from the melt and DFT then relaxed. One cell's values scatter about the glass's. The melts were cooled under a load, which was chosen to bring six trial glasses near their measured densities. So fast a quench leaves more disorder than a real glass has, and the composition may really crystallise or unmix. VASP then calculated the cells in r²SCAN+rVV10 at one k-point, without spin. A cell counts as relaxed if no force is over 0.15 eV/Å. A learned potential proposes how the ions follow a strain or a field, and directions in which it slides are pinned. That can leave one cell's modulus a fifth too high. The moduli are Voigt's averages, an upper bound. Neighbours are counted within 0.4 Å of the sum of their covalent radii but not across four-membered rings, and their means are over the atoms. The mean bond length averages each kind of bond's median. The formation energy is from the elements' crystals and molecules, whose runs had their own cutoff and k-meshes, with no correction. The electrons' responses are plain r²SCAN's. The spectrum is of independent electrons on a finer mesh, with the empty bands raised by HSE06's shift. Tauc's line is fitted where α is 100,000 to 400,000 per cm. The index is at 1550 nm, from that spectrum alone. The index leaves out the defects' absorption, below the Tauc gap or under 0.25 eV in r²SCAN. A nearly gapless cell's index can be a fifth from the others'.", "check_against_measurements": {"summary": "Against measurements on chalcogenide films and glasses, this method's mean error, and its root-mean-square error in a change, were: density 3% low and 4% (32 cases, and 1 with no value); Young's modulus 14% low and 20% (32 cases); index 7% high and 11% (18 cases); dielectric constant κ 4% high and 24% (8 cases, and 2 with no value); Tauc gap 22% low and 29% (27 cases). Over amorphous materials of all sorts, they were 1% high and 2% for 50 bond lengths, and 1% high and 13% for 53 coordination numbers. Between like materials the Tauc gap did no better than predicting no change. There were too few cases to judge dielectric constant κ. No formation energy or thermal conductivity was compared.", "properties": {"density": {"bar": "met", "least_change_taken_as_resolved": "10%"}, "Young's modulus": {"bar": "missed, with an error in a change of 20%, against a bar of 13% and 44% for predicting no change", "least_change_taken_as_resolved": "22%"}, "refractive index": {"bar": "missed, with an error in a change of 11%, against a bar of 3.5% and 22% for predicting no change", "least_change_taken_as_resolved": "13%"}, "mean bond length": {"bar": "missed, with an error in a change of 2.7% among films, against a bar of 2% and 22% for predicting no change", "least_change_taken_as_resolved": "4%"}, "mean coordination number": {"bar": "missed, with an error in a change of 13% (15% among films), against a bar of 10% and 69% for predicting no change", "least_change_taken_as_resolved": "17%"}}, "failed": {"Tauc gap, between like materials": "an error in a change of 29%, against a bar of 9% and 24% for predicting no change"}}, "atoms_in_the_cell": {"Ge": 28, "Si": 36, "Te": 36}, "density_g_per_cm3": 4.449, "youngs_modulus_gpa": 40.204, "mean_coordination": 3.24, "mean_bond_length_angstrom": 2.504, "formation_energy_ev_per_atom": 0.101, "static_dielectric_constant": 14.946, "refractive_index": 3.759, "tauc_gap_ev": 0.787, "bulk_modulus_gpa": 26.812, "shear_modulus_gpa": 16.08, "electronic_dielectric_constant": 11.956, "hse06_gap_between_levels_at_gamma_ev": 0.952, "failures": [], "structure_from_the_learned_potential": {"cubic_cell_side_angstrom": 14.162, "positions_angstrom": {"Ge": [[6.627, 13.464, 2.154], [12.074, 13.136, 5.966], [8.592, 1.706, 7.36], [8.609, 12.766, 5.305], [5.022, 1.125, 6.421], [6.088, 11.053, 12.64], [12.194, 4.363, 3.632], [1.433, 1.992, 12.009], [2.377, 5.854, 3.675], [8.329, 4.085, 4.239], [7.537, 5.913, 5.789], [1.623, 0.059, 5.148], [0.578, 3.171, 8.592], [6.452, 9.093, 4.032], [11.201, 7.98, 11.676], [4.002, 7.819, 6.781], [13.409, 9.477, 2.589], [2.187, 5.681, 12.197], [7.671, 12.925, 12.241], [13.345, 2.449, 6.802], [12.496, 0.166, 12.356], [9.283, 9.561, 11.5], [2.486, 3.764, 5.123], [14.054, 6.728, 0.501], [4.627, 10.06, 10.814], [2.552, 10.476, 1.299], [9.735, 2.476, 5.416], [7.068, 3.103, 12.693]], "Si": [[11.518, 12.216, 12.797], [10.244, 2.325, 10.524], [4.731, 1.102, 10.082], [7.904, 2.357, 10.558], [2.202, 4.49, 7.459], [3.042, 13.918, 9.236], [13.491, 4.612, 10.042], [11.144, 4.397, 9.834], [4.05, 4.496, 11.343], [4.013, 4.588, 8.941], [7.115, 14.107, 6.719], [3.405, 11.392, 6.392], [0.335, 4.152, 12.083], [7.344, 3.388, 8.536], [3.808, 2.244, 11.908], [3.262, 13.702, 6.865], [11.266, 2.229, 12.635], [8.259, 13.774, 0.222], [0.556, 10.479, 5.531], [7.808, 5.709, 8.192], [9.577, 12.724, 9.109], [14.104, 12.558, 4.753], [11.638, 3.798, 5.915], [12.518, 8.469, 13.721], [4.354, 2.258, 4.437], [10.264, 0.781, 8.778], [6.326, 10.819, 9.193], [0.654, 2.205, 4.97], [6.859, 0.236, 10.535], [14.099, 6.805, 9.37], [2.286, 6.47, 0.252], [5.158, 2.62, 8.341], [12.284, 0.548, 7.725], [7.28, 12.952, 8.756], [1.223, 1.16, 9.777], [9.694, 11.905, 11.331]], "Te": [[6.085, 5.524, 12.469], [1.512, 10.543, 7.858], [11.002, 8.927, 1.477], [1.694, 7.824, 10.851], [13.772, 6.422, 3.141], [2.816, 12.055, 10.927], [12.265, 8.555, 9.345], [5.662, 10.217, 6.687], [4.793, 12.062, 0.589], [10.377, 11.344, 7.036], [2.814, 4.395, 1.501], [8.21, 9.067, 9.148], [5.249, 1.646, 13.865], [12.837, 4.492, 13.92], [7.713, 9.184, 13.528], [10.68, 5.503, 7.512], [8.704, 8.102, 4.951], [5.13, 6.368, 4.82], [9.783, 5.79, 11.431], [13.478, 13.632, 9.744], [5.402, 6.717, 8.839], [13.529, 10.66, 12.861], [9.105, 2.095, 0.054], [6.283, 3.078, 2.938], [10.541, 12.835, 0.865], [0.764, 6.537, 6.959], [3.26, 0.355, 3.112], [10.465, 0.227, 4.178], [9.972, 5.015, 2.423], [13.41, 2.167, 2.864], [2.758, 10.027, 4.212], [0.562, 0.249, 13.679], [12.636, 9.22, 5.207], [3.96, 8.329, 0.577], [8.054, 11.329, 3.182], [13.674, 12.261, 2.356]]}}, "structure_relaxed_by_dft": {"cubic_cell_side_angstrom": 14.179, "positions_angstrom": {"Ge": [[6.392, 13.432, 2.061], [12.069, 13.162, 6.087], [8.571, 1.673, 7.342], [8.508, 12.375, 5.388], [5.036, 1.123, 6.448], [6.096, 11.057, 12.559], [12.212, 4.307, 3.57], [1.474, 2.011, 12.047], [2.391, 5.844, 3.672], [8.315, 4.022, 4.264], [7.519, 5.881, 5.781], [1.588, 0.014, 5.198], [0.62, 3.204, 8.596], [6.286, 9.157, 4.048], [11.257, 8.019, 11.668], [3.925, 7.866, 6.795], [13.369, 9.472, 2.628], [2.212, 5.682, 12.21], [7.668, 12.96, 12.246], [13.391, 2.478, 6.822], [12.513, 0.202, 12.338], [9.324, 9.624, 11.517], [2.5, 3.742, 5.085], [14.116, 6.803, 0.505], [4.642, 10.109, 10.708], [2.535, 10.493, 1.322], [9.76, 2.394, 5.396], [7.203, 3.135, 12.741]], "Si": [[11.48, 12.309, 12.861], [10.292, 2.345, 10.494], [4.794, 1.114, 10.089], [7.964, 2.409, 10.565], [2.263, 4.487, 7.445], [3.081, 13.967, 9.249], [13.532, 4.606, 10.061], [11.194, 4.42, 9.759], [4.082, 4.506, 11.315], [4.071, 4.583, 8.917], [7.123, 14.085, 6.577], [3.367, 11.418, 6.489], [0.344, 4.168, 12.115], [7.397, 3.418, 8.521], [3.869, 2.249, 11.919], [3.252, 13.737, 6.888], [11.309, 2.315, 12.596], [8.185, 13.786, 0.238], [0.444, 10.468, 5.635], [7.856, 5.778, 8.208], [9.679, 12.76, 9.138], [14.056, 12.552, 4.844], [11.66, 3.756, 5.87], [12.539, 8.519, 13.75], [4.355, 2.191, 4.429], [10.284, 0.806, 8.767], [6.387, 10.944, 9.202], [0.655, 2.168, 4.978], [6.934, 0.276, 10.512], [14.167, 6.795, 9.441], [2.328, 6.452, 0.265], [5.223, 2.626, 8.343], [12.325, 0.605, 7.764], [7.374, 13.035, 8.693], [1.268, 1.206, 9.791], [9.698, 11.985, 11.36]], "Te": [[6.107, 5.543, 12.44], [1.431, 10.572, 7.959], [10.967, 8.975, 1.458], [1.564, 7.9, 11.046], [13.765, 6.441, 3.127], [2.793, 12.085, 10.891], [12.351, 8.543, 9.321], [5.653, 10.3, 6.736], [4.599, 12.101, 0.353], [10.914, 11.273, 7.445], [2.893, 4.386, 1.506], [8.189, 9.106, 9.207], [5.327, 1.663, 13.861], [12.877, 4.596, 13.936], [7.723, 9.198, 13.51], [10.787, 5.539, 7.414], [8.592, 8.106, 4.784], [5.074, 6.329, 4.874], [9.826, 5.844, 11.338], [13.536, 13.689, 9.788], [5.376, 6.762, 8.861], [13.509, 10.737, 12.877], [9.222, 2.009, 0.082], [6.287, 2.978, 2.918], [10.483, 12.865, 0.931], [0.9, 6.603, 7.045], [3.248, 0.215, 3.162], [10.29, 0.032, 4.276], [9.969, 5.053, 2.473], [13.441, 2.064, 2.867], [2.689, 10.066, 4.336], [0.595, 0.208, 13.649], [12.555, 9.168, 5.24], [3.949, 8.361, 0.544], [7.803, 11.314, 2.992], [13.685, 12.272, 2.419]]}}, "run_times": ["melt and quench on a learned NEP in LAMMPS, and an anneal on PET-MAD-S 1.6, 6 runs (100 atoms): 758 to 1,044 s each on 4 vCPUs (AMD EPYC, Intel Xeon).", "r²SCAN+rVV10 relaxation in VASP, 6 runs (100 atoms): 203 to 1,253 s each on 16 vCPUs (AMD EPYC, Intel Xeon).", "r²SCAN response to a field in VASP, 4 runs (100 atoms): 1,338 to 3,678 s each on 16 vCPUs (AMD EPYC, Intel Xeon).", "r²SCAN+rVV10 force constants in VASP, 4 runs (100 atoms): 318 to 636 s each on 16 vCPUs (AMD EPYC, Intel Xeon).", "r²SCAN+rVV10 elastic constants in VASP, 6 runs (100 atoms): 585 to 1,169 s each on 16 vCPUs (AMD EPYC, Intel Xeon).", "HSE06 levels in VASP, 4 runs (100 atoms): 122 to 174 s each on 16 vCPUs (AMD EPYC, Intel Xeon).", "r²SCAN optical spectrum in VASP, 4 runs (100 atoms): 281 to 521 s each on 16 vCPUs (AMD EPYC, Intel Xeon)."]}